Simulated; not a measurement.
{"formula": "Cu2In2Se3S", "space_group": "C2", "property": "point defect", "of": {"defect": "Se vacancy", "site": ["Se", "4c", 0.2502, 0.2362, 0.2175]}, "method": {"name": "r²SCAN supercell at one k-point, searched from several starting structures in PBEsol, corrected for its size, and set against HSE06's band edges", "program": "VASP 6.6.1, with our DFT code for the band edges and the permittivity, and pydefect 0.10.1 for the correction", "known_error": "Seven anion vacancies' levels were 0.6 eV from measured ones on average; formation energies were 0.5 eV off for Schottky and Frenkel pairs, nearly all in halides, and a like calculation of neutral oxygen vacancies was 0.8 eV off."}, "notes": ["The remaining notes are on the crystal's structure and ground state.", "r²SCAN puts Cu's and Ag's filled d levels too high, so such a compound's gap is typically 0.6 to 1.1 eV too narrow, and can close."], "caution": "Some of these results are doubtful; see the notes after them.", "structure": {"cell": {"a": 12.878, "b": 5.727, "c": 5.736, "beta": 116.42}, "sites": [["Cu", "4c", 0.118, 0, 0.8516], ["In", "4c", 0.1237, 0.4808, 0.3776], ["Se", "2a", 0, 0.7674, 0], ["Se", "4c", 0.2502, 0.2362, 0.2175], ["S", "2b", 0, 0.215, 0.5]], "relaxed_in": "r²SCAN", "starting_structure": "a calculated one, made by putting other elements into a structure from the Materials Project or the Crystallography Open Database and relaxing it with the learned potential PET-OMat"}, "values": {"host_band_gap_eV": 0.88, "stable_charges": [0], "transition_levels": [], "formation_energy_with_fermi_level_at_valence_band_top_eV": {"0": 1.23, "-1": 2.6}, "formation_energy_with_fermi_level_in_mid_gap_eV": 1.23, "growth_for_these_energies": {"favours_the_defect": "most", "chemical_potentials_from_elements_at_0_K_eV": {"Se": -0.87}, "in_equilibrium_with": ["elemental Cu", "solid CuInSe₂ from the Materials Project", "solid InSe from the Materials Project"]}, "opposite_growth": {"chemical_potentials_from_elements_at_0_K_eV": {"Se": 0.0}, "in_equilibrium_with": ["elemental Se"], "adds_to_formation_energy_eV": 0.87}}, "ground_state": {"method": "r²SCAN", "program": "our DFT code", "energy_above_hull_meV_per_atom": 2, "magnetic_order": "none"}, "notes_on_the_results": {"notes": ["Charges from +2 to −2 were calculated, in a supercell of 48 atoms whose images lie 10.7 Å apart. There, at one mean-value k-point, away from Γ, VASP relaxed 14 defect structures with PBEsol, and then, with r²SCAN, the best at each charge that the defect held. A relaxation stops, often at its first step in the second functional, once it is predicted to gain under 4 meV more in the first or 8 meV in the second, and that gain is counted. One that runs out of steps may have up to 50 meV left. The size correction (after Kumagai and Oba) uses a static permittivity of 12.3 to 13.2 by axis, from our DFT code's perturbation theory with r²SCAN. That functional gives this crystal a direct gap of only 0.15 eV, so the permittivity is a rough one, from a coarse k-mesh that avoids the points of high symmetry. Of two sites it is on the one that is lowest at a charge of +2, by 0.39 eV in PBEsol. Its other charges were started only there, and on another site its levels may differ.", "Aligned by the mean electrostatic potential, HSE06's valence-band top lies 0.60 eV below r²SCAN's, and its conduction-band bottom 0.13 eV above r²SCAN's, whose gap is 0.15 eV with the supercell's settings. Unless it is said below, a deep level stays put while those edges move, so its depth changes by that edge's shift.", "The defect is neutral at every Fermi level, with no level in the gap. No negative state was found to be stable in the gap (though the crossing (0/−1) lies only 0.49 eV inside the conduction band).", "At a charge of 0, its 2 nearest Cu (at first 2.44 Å away) move about 0.5 Å outwards, and its 2 nearest In (at first 2.61 Å away) move about 0.5 Å inwards.", "These energies put the crystal 2 meV per atom above its competing phases of other formulas, which is within the functional's error, so it is taken as level with them, which narrows the chemical potentials' range or fixes them.", "With the Fermi level at the valence-band top, the formation energy is 4.01 eV at a charge of −2. By these runs that charge is never stable, and in a larger cell the defect may not keep it."]}, "run_times": {"this_property": ["Our DFT code, r²SCAN single point (8 atoms, 48 k-points): 13 s on 4 vCPUs (AMD EPYC).", "Our DFT code, HSE06 single point, 2 runs (8 atoms, 75 k-points): 71 s to 1.7 min each on 16 vCPUs (AMD EPYC).", "Our DFT code, HSE06 single point with band energies (8 atoms, 75 k-points, bands at 5 k-points): 98 s on 16 vCPUs (AMD EPYC).", "Our DFT code, r²SCAN single point with band energies (8 atoms, 5×5×5 k-mesh, bands at 4 k-points): 17 s on 4 vCPUs (AMD EPYC).", "Our DFT code, r²SCAN DFPT permittivity and Born charges with their ground state (8 atoms, 50 k-points): 2.9 min on 16 vCPUs (AMD EPYC).", "Our DFT code, r²SCAN DFPT Γ-point phonons with their ground state (8 atoms, 50 k-points): 15 min on 16 vCPUs (AMD EPYC).", "pydefect, finite-size charge corrections, 12 runs: 2 to 4 s each on 4 vCPUs (AMD EPYC), summing to 29 s.", "Its runs, timed or not, include those on the perfect crystal, and any on an element, but not those behind its hull of competing phases."]}}